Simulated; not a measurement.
{"formula": "BiSe2", "space_group": "C2/m", "property": "Bader charges", "method": {"name": "r²SCAN+rVV10, with Bader's analysis of the density", "program": "our DFT code", "known_error": "In our tests on over 100 crystals, our DFT code's and VASP's mean charges of an element differed by 0.01 e in the median, and by about 0.3 e at most, in perchlorates, where our DFT code's match a calculation with all the electrons."}, "notes": ["Sites are numbered by element in the order of the structure's list, and are given only where an element's atoms differ by 0.05 e or more.", "A Bader charge is not an oxidation state: in a salt it's usually smaller, and in an alloy it also counts how the atoms share the space.", "Our own script averages the atoms' charges, and gives any maximum of the density on a bond between two like atoms of a non-metal or metalloid to those atoms.", "The values leave out spin–orbit coupling.", "The remaining notes are on the crystal's structure and ground state.", "Without spin–orbit coupling, the gap in r²SCAN+rVV10 of a compound of Pb, Bi or Po can be far wider than the real one, as it is in PbTe and Bi₂Te₃.", "With spin–orbit coupling a gap in r²SCAN+rVV10 is usually too narrow, so it needn't be nearer the real one than the gap without."], "caution": "The crystal's structure or ground state is in some doubt; see the notes after the results.", "structure": {"cell": {"a": 15.472, "b": 4.196, "c": 5.863, "beta": 107.83}, "sites": [["Bi", "4i", 0.1324, 0, 0.4329], ["Se", "4i", 0.292, 0, 0.7922], ["Se", "4i", 0.4396, 0, 0.3109]], "relaxed_in": "r²SCAN+rVV10", "starting_structure": "a calculated one from the Alexandria database"}, "values": {"mean_charges_e": {"Bi": 1.13, "Se": -0.56}, "charges_of_unlike_sites_e": {"Se1": -0.68, "Se2": -0.45}, "mean_basin_volumes_Å3": {"Bi": 26.3, "Se": 32.1}}, "ground_state": {"method": "r²SCAN+rVV10", "program": "our DFT code", "energy_above_hull_meV_per_atom": 62, "magnetic_order": "none"}, "notes_on_the_results": {"notes": ["The remaining notes are on the crystal's structure and ground state.", "The crystal's relaxation began in space group P-1 with 6 atoms in the primitive cell, and ended within 0.03 Å of the higher symmetry of space group C2/m.", "Another structure of this formula, one from the Materials Project in space group C2/m too but with its atoms arranged differently, lies 47 meV per atom below the crystal."]}, "run_times": {"this_property": ["Our DFT code, r²SCAN+rVV10 single point with Bader charges (6 atoms, 240 k-points): 15 s on 16 vCPUs (AMD EPYC)."]}}